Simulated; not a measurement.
{"material": "amorphous B₀.₆Dy₀.₄O₀.₉₁N₀.₃₉ on 4H-SiC", "family": "amorphous insulators on GaN and silicon carbide", "design": {"channel": "4H-SiC", "host": "B", "guest": "Dy", "share": 0.4, "nitrogen": 0.3}, "what": "one periodic stack of amorphous B₀.₆Dy₀.₄O₀.₉₁N₀.₃₉ and 4H-SiC(0001), with two interfaces", "formula": "Dy20B30C120H24N22O54Si120", "method": "Quenched from the melt with the learned potential PET-MAD, and partly relaxed in r²SCAN (our DFT code) with the channel's inner planes held. The barriers use this stack's line-up, HSE06 edges for the channel, and dielectric-dependent PBE0 edges for the vibrating glass. The channel is two mirrored halves, whose backs are capped with hydrogen and face each other across a gap.", "check_against_measurements": {"summary": "Barriers for holes were compared with 18 photoemission values from three groups, mostly of simple oxides on GaN. A change of insulator within one group's values was 0.63 eV off, against 1.03 eV for predicting no change, but among the metal oxides alone it was hardly better than predicting no change. Barriers for electrons failed the same check (1.6 eV off, no better than no change), and oxynitrides, the interface's own dipole and the other properties are unchecked.", "properties": {"barrier for holes": {"bar": "missed, with an error in a change of 0.63 eV, where 0.5 was allowed and predicting no change gives 1.03", "least_change_taken_as_resolved": "0.65 eV"}}, "failed": {"barrier for electrons": "an error in a change of 1.63 eV, against a bar of 0.50 and 1.60 for predicting no change"}}, "known_limit": "Against 12 measured cases on GaN and SiC, ten of this method's conduction edges were within about 0.8 eV, as often high as low. MgO's was about 3 eV too low, and that of an oxide of Al and Ti 1.5 eV too high. So a change in the barrier for electrons between insulators was no better than predicting none. Where our DFT code holds a lanthanide's 4f shell in the core, it uses pslibrary's PAW files with an added f projector. That projector was set by agreement with VASP, so a repeat in VASP isn't wholly independent.", "caveats": ["The learned potential treated Dy as Y. DFT has Dy with its 4f shell in the core, so the edges leave out any 4f levels.", "By our own rule, a cell is partly crystallised if its cations' strongest Bragg peak is over half a perfect crystal's. Glassy ones have 0.15 to 0.4 of it, and some lie between.", "The hybrid's gaps of these glasses can miss those of real films by about 2 eV either way. Silica's is 9.9 eV against a measured 8.9 (Afanas'ev and Stesmans, 2000), and MgO's barriers on GaN are 2.3 eV for holes and 0.1 for electrons, against a measured 1.2 and 2.8 (Supardan and colleagues, 2019)."], "quench_ps": 13.8, "partly_crystallised": false, "strongest_bragg_peak_of_the_cations": 0.178, "barriers_ev": {"electrons": 1.09, "holes": 1.675}, "r2scan_gap_at_one_k_point_ev": 2.888, "largest_force_left_ev_angstrom": 0.061, "structure_from_learned_potential": {"lattice_angstrom": [[9.228, 5.328, 0.0], [-9.228, 5.328, 0.0], [0.0, 0.0, 46.245]], "sites_fractional": [["Si", 0.0001, 0.5088, 0.5893], ["Si", 0.167, 0.8374, 0.5901], ["Si", 0.0036, 0.0036, 0.5955], ["Si", 0.1636, 0.3325, 0.5948], ["Si", 0.3237, 0.6639, 0.5934], ["Si", 0.3321, 0.1625, 0.5916], ["Si", 0.488, 0.4922, 0.5907], ["Si", 0.6613, 0.8271, 0.5949], ["Si", 0.4972, 0.0041, 0.5943], ["Si", 0.6724, 0.3454, 0.5924], ["Si", 0.8314, 0.6705, 0.5915], ["Si", 0.8342, 0.1749, 0.5956], ["C", 0.167, 0.6712, 0.5767], ["C", 0.3339, 0.0005, 0.5776], ["C", 0.1667, 0.1686, 0.5799], ["C", 0.3253, 0.4996, 0.5789], ["C", 0.4974, 0.8338, 0.5813], ["C", 0.4987, 0.3304, 0.5787], ["C", 0.6611, 0.6639, 0.5791], ["C", 0.832, 0.0015, 0.5829], ["C", 0.6667, 0.1705, 0.5808], ["C", 0.834, 0.5068, 0.5769], ["C", 0.999, 0.8374, 0.5791], ["C", 0.9993, 0.3365, 0.58], ["Si", 0.1672, 0.6675, 0.537], ["Si", 0.334, 0.0001, 0.5375], ["Si", 0.1664, 0.1671, 0.5387], ["Si", 0.3311, 0.4998, 0.5383], ["Si", 0.4996, 0.8335, 0.5392], ["Si", 0.4998, 0.3323, 0.538], ["Si", 0.6656, 0.6664, 0.5382], ["Si", 0.833, 0.0004, 0.5397], ["Si", 0.6667, 0.167, 0.539], ["Si", 0.8332, 0.5012, 0.5371], ["Si", 0.9998, 0.8343, 0.5381], ["Si", 0.9998, 0.3333, 0.5386], ["C", 0.1667, 0.5, 0.5246], ["C", 0.3333, 0.8333, 0.5246], ["C", 0.1667, 1.0, 0.5246], ["C", 0.3333, 0.3333, 0.5246], ["C", 0.5, 0.6667, 0.5246], ["C", 0.5, 0.1667, 0.5246], ["C", 0.6667, 0.5, 0.5246], ["C", 0.8333, 0.8333, 0.5246], ["C", 0.6667, 1.0, 0.5246], ["C", 0.8333, 0.3333, 0.5246], ["C", 0.0, 0.6667, 0.5246], ["C", 0.0, 0.1667, 0.5246], ["Si", 0.1667, 0.5, 0.4837], ["Si", 0.3333, 0.8333, 0.4837], ["Si", 0.1667, 1.0, 0.4837], ["Si", 0.3333, 0.3333, 0.4837], ["Si", 0.5, 0.6667, 0.4837], ["Si", 0.5, 0.1667, 0.4837], ["Si", 0.6667, 0.5, 0.4837], ["Si", 0.8333, 0.8333, 0.4837], ["Si", 0.6667, 1.0, 0.4837], ["Si", 0.8333, 0.3333, 0.4837], ["Si", 0.0, 0.6667, 0.4837], ["Si", 0.0, 0.1667, 0.4837], ["C", 0.1667, 0.6667, 0.4701], ["C", 0.3333, 0.0, 0.4701], ["C", 0.1667, 0.1667, 0.4701], ["C", 0.3333, 0.5, 0.4701], ["C", 0.5, 0.8333, 0.4701], ["C", 0.5, 0.3333, 0.4701], ["C", 0.6667, 0.6667, 0.4701], ["C", 0.8333, 0.0, 0.4701], ["C", 0.6667, 0.1667, 0.4701], ["C", 0.8333, 0.5, 0.4701], ["C", 0.0, 0.8333, 0.4701], ["C", 0.0, 0.3333, 0.4701], ["Si", 0.1667, 0.6667, 0.4292], ["Si", 0.3333, 0.0, 0.4292], ["Si", 0.1667, 0.1667, 0.4292], ["Si", 0.3333, 0.5, 0.4292], ["Si", 0.5, 0.8333, 0.4292], ["Si", 0.5, 0.3333, 0.4292], ["Si", 0.6667, 0.6667, 0.4292], ["Si", 0.8333, 0.0, 0.4292], ["Si", 0.6667, 0.1667, 0.4292], ["Si", 0.8333, 0.5, 0.4292], ["Si", 0.0, 0.8333, 0.4292], ["Si", 0.0, 0.3333, 0.4292], ["C", 1.0, 0.5, 0.4158], ["C", 0.1667, 0.8333, 0.4158], ["C", 0.0, 0.0, 0.4158], ["C", 0.1667, 0.3333, 0.4158], ["C", 0.3333, 0.6667, 0.4158], ["C", 0.3333, 0.1667, 0.4158], ["C", 0.5, 0.5, 0.4158], ["C", 0.6667, 0.8333, 0.4158], ["C", 0.5, 1.0, 0.4158], ["C", 0.6667, 0.3333, 0.4158], ["C", 0.8333, 0.6667, 0.4158], ["C", 0.8333, 0.1667, 0.4158], ["Si", 1.0, 0.5, 0.3748], ["Si", 0.1667, 0.8333, 0.3748], ["Si", 0.0, 0.0, 0.3748], ["Si", 0.1667, 0.3333, 0.3748], ["Si", 0.3333, 0.6667, 0.3748], ["Si", 0.3333, 0.1667, 0.3748], ["Si", 0.5, 0.5, 0.3748], ["Si", 0.6667, 0.8333, 0.3748], ["Si", 0.5, 1.0, 0.3748], ["Si", 0.6667, 0.3333, 0.3748], ["Si", 0.8333, 0.6667, 0.3748], ["Si", 0.8333, 0.1667, 0.3748], ["C", 0.1667, 0.6667, 0.3612], ["C", 0.3333, 0.0, 0.3612], ["C", 0.1667, 0.1667, 0.3612], ["C", 0.3333, 0.5, 0.3612], ["C", 0.5, 0.8333, 0.3612], ["C", 0.5, 0.3333, 0.3612], ["C", 0.6667, 0.6667, 0.3612], ["C", 0.8333, 0.0, 0.3612], ["C", 0.6667, 0.1667, 0.3612], ["C", 0.8333, 0.5, 0.3612], ["C", 0.0, 0.8333, 0.3612], ["C", 0.0, 0.3333, 0.3612], ["H", 0.1667, 0.6667, 0.338], ["H", 0.3333, 0.0, 0.338], ["H", 0.1667, 0.1667, 0.338], ["H", 0.3333, 0.5, 0.338], ["H", 0.5, 0.8333, 0.338], ["H", 0.5, 0.3333, 0.338], ["H", 0.6667, 0.6667, 0.338], ["H", 0.8333, 0.0, 0.338], ["H", 0.6667, 0.1667, 0.338], ["H", 0.8333, 0.5, 0.338], ["H", 0.0, 0.8333, 0.338], ["H", 0.0, 0.3333, 0.338], ["Si", 0.0018, 0.503, 0.0017], ["Si", 0.1662, 0.8332, 0.0004], ["Si", 0.0026, 0.0035, 0.0013], ["Si", 0.167, 0.3306, 0.002], ["Si", 0.3343, 0.6691, 0.9994], ["Si", 0.3256, 0.1641, 0.9997], ["Si", 0.4963, 0.4979, 0.0012], ["Si", 0.6659, 0.8271, 0.9972], ["Si", 0.5002, 0.0043, 0.9973], ["Si", 0.6732, 0.3394, 0.9988], ["Si", 0.8393, 0.669, 0.0025], ["Si", 0.8365, 0.1711, 0.9978], ["C", 0.1694, 0.6683, 0.0141], ["C", 0.3335, 0.0011, 0.0125], ["C", 0.1671, 0.1673, 0.0159], ["C", 0.3325, 0.501, 0.0141], ["C", 0.5029, 0.8368, 0.0118], ["C", 0.499, 0.331, 0.0117], ["C", 0.6674, 0.6642, 0.0134], ["C", 0.8305, 0.9988, 0.0114], ["C", 0.6682, 0.1689, 0.0119], ["C", 0.835, 0.5015, 0.0153], ["C", 0.0017, 0.8365, 0.0148], ["C", 0.001, 0.3346, 0.0134], ["Si", 0.1675, 0.667, 0.0546], ["Si", 0.3335, 0.0001, 0.054], ["Si", 0.167, 0.1666, 0.0555], ["Si", 0.333, 0.5004, 0.0547], ["Si", 0.501, 0.8347, 0.0534], ["Si", 0.4999, 0.3326, 0.0539], ["Si", 0.6669, 0.6666, 0.0545], ["Si", 0.8317, 0.9995, 0.0535], ["Si", 0.667, 0.1667, 0.0535], ["Si", 0.8333, 0.4999, 0.0552], ["Si", 0.0005, 0.834, 0.0551], ["Si", 0.9998, 0.3333, 0.0545], ["C", 0.1667, 0.5, 0.0679], ["C", 0.3333, 0.8333, 0.0679], ["C", 0.1667, 1.0, 0.0679], ["C", 0.3333, 0.3333, 0.0679], ["C", 0.5, 0.6667, 0.0679], ["C", 0.5, 0.1667, 0.0679], ["C", 0.6667, 0.5, 0.0679], ["C", 0.8333, 0.8333, 0.0679], ["C", 0.6667, 1.0, 0.0679], ["C", 0.8333, 0.3333, 0.0679], ["C", 0.0, 0.6667, 0.0679], ["C", 0.0, 0.1667, 0.0679], ["Si", 0.1667, 0.5, 0.1089], ["Si", 0.3333, 0.8333, 0.1089], ["Si", 0.1667, 1.0, 0.1089], ["Si", 0.3333, 0.3333, 0.1089], ["Si", 0.5, 0.6667, 0.1089], ["Si", 0.5, 0.1667, 0.1089], ["Si", 0.6667, 0.5, 0.1089], ["Si", 0.8333, 0.8333, 0.1089], ["Si", 0.6667, 1.0, 0.1089], ["Si", 0.8333, 0.3333, 0.1089], ["Si", 0.0, 0.6667, 0.1089], ["Si", 0.0, 0.1667, 0.1089], ["C", 0.1667, 0.6667, 0.1225], ["C", 0.3333, 0.0, 0.1225], ["C", 0.1667, 0.1667, 0.1225], ["C", 0.3333, 0.5, 0.1225], ["C", 0.5, 0.8333, 0.1225], ["C", 0.5, 0.3333, 0.1225], ["C", 0.6667, 0.6667, 0.1225], ["C", 0.8333, 0.0, 0.1225], ["C", 0.6667, 0.1667, 0.1225], ["C", 0.8333, 0.5, 0.1225], ["C", 0.0, 0.8333, 0.1225], ["C", 0.0, 0.3333, 0.1225], ["Si", 0.1667, 0.6667, 0.1633], ["Si", 0.3333, 0.0, 0.1633], ["Si", 0.1667, 0.1667, 0.1633], ["Si", 0.3333, 0.5, 0.1633], ["Si", 0.5, 0.8333, 0.1633], ["Si", 0.5, 0.3333, 0.1633], ["Si", 0.6667, 0.6667, 0.1633], ["Si", 0.8333, 0.0, 0.1633], ["Si", 0.6667, 0.1667, 0.1633], ["Si", 0.8333, 0.5, 0.1633], ["Si", 0.0, 0.8333, 0.1633], ["Si", 0.0, 0.3333, 0.1633], ["C", 1.0, 0.5, 0.1768], ["C", 0.1667, 0.8333, 0.1768], ["C", 0.0, 0.0, 0.1768], ["C", 0.1667, 0.3333, 0.1768], ["C", 0.3333, 0.6667, 0.1768], ["C", 0.3333, 0.1667, 0.1768], ["C", 0.5, 0.5, 0.1768], ["C", 0.6667, 0.8333, 0.1768], ["C", 0.5, 1.0, 0.1768], ["C", 0.6667, 0.3333, 0.1768], ["C", 0.8333, 0.6667, 0.1768], ["C", 0.8333, 0.1667, 0.1768], ["Si", 1.0, 0.5, 0.2178], ["Si", 0.1667, 0.8333, 0.2178], ["Si", 0.0, 0.0, 0.2178], ["Si", 0.1667, 0.3333, 0.2178], ["Si", 0.3333, 0.6667, 0.2178], ["Si", 0.3333, 0.1667, 0.2178], ["Si", 0.5, 0.5, 0.2178], ["Si", 0.6667, 0.8333, 0.2178], ["Si", 0.5, 1.0, 0.2178], ["Si", 0.6667, 0.3333, 0.2178], ["Si", 0.8333, 0.6667, 0.2178], ["Si", 0.8333, 0.1667, 0.2178], ["C", 0.1667, 0.6667, 0.2314], ["C", 0.3333, 0.0, 0.2314], ["C", 0.1667, 0.1667, 0.2314], ["C", 0.3333, 0.5, 0.2314], ["C", 0.5, 0.8333, 0.2314], ["C", 0.5, 0.3333, 0.2314], ["C", 0.6667, 0.6667, 0.2314], ["C", 0.8333, 0.0, 0.2314], ["C", 0.6667, 0.1667, 0.2314], ["C", 0.8333, 0.5, 0.2314], ["C", 0.0, 0.8333, 0.2314], ["C", 0.0, 0.3333, 0.2314], ["H", 0.1667, 0.6667, 0.2546], ["H", 0.3333, 0.0, 0.2546], ["H", 0.1667, 0.1667, 0.2546], ["H", 0.3333, 0.5, 0.2546], ["H", 0.5, 0.8333, 0.2546], ["H", 0.5, 0.3333, 0.2546], ["H", 0.6667, 0.6667, 0.2546], ["H", 0.8333, 0.0, 0.2546], ["H", 0.6667, 0.1667, 0.2546], ["H", 0.8333, 0.5, 0.2546], ["H", 0.0, 0.8333, 0.2546], ["H", 0.0, 0.3333, 0.2546], ["B", 0.3298, 0.9949, 0.6391], ["O", 0.367, 0.3066, 0.8818], ["B", 0.3184, 0.3444, 0.8047], ["O", 0.2309, 0.5781, 0.7666], ["B", 0.0318, 0.9094, 0.7139], ["N", 0.2459, 0.4332, 0.8043], ["O", 0.407, 0.5313, 0.859], ["B", 0.1677, 0.4411, 0.7783], ["O", 0.4916, 0.0196, 0.9617], ["O", 0.5211, 0.8511, 0.7501], ["O", 0.8742, 0.9512, 0.7939], ["O", 0.4537, 0.6229, 0.6821], ["Dy", 0.6766, 0.158, 0.9294], ["B", 0.0754, 0.6795, 0.7094], ["Dy", 0.8464, 0.3114, 0.7447], ["Dy", 0.2921, 0.9762, 0.9329], ["B", 0.8201, 0.802, 0.8858], ["O", 0.4757, 0.1838, 0.9078], ["B", 0.2268, 0.7299, 0.8925], ["O", 0.697, 0.1288, 0.8321], ["O", 0.432, 0.3875, 0.6803], ["O", 0.6634, 0.3326, 0.8386], ["Dy", 0.6413, 0.5221, 0.7391], ["N", 0.1843, 0.8352, 0.6287], ["O", 0.8514, 0.197, 0.9627], ["Dy", 0.4855, 0.8224, 0.6567], ["O", 0.6654, 0.0075, 0.6833], ["Dy", 0.0483, 0.3412, 0.9288], ["O", 0.2867, 0.1529, 0.964], ["N", 0.4803, 0.2699, 0.7496], ["O", 0.8746, 0.6719, 0.9661], ["Dy", 0.9995, 0.8223, 0.6576], ["B", 0.6138, 0.9932, 0.7469], ["Dy", 0.0464, 0.4009, 0.6616], ["B", 0.5034, 0.1494, 0.7408], ["O", 0.4551, 0.4613, 0.6246], ["N", 0.3578, 0.6612, 0.9632], ["N", 0.8668, 0.1801, 0.8929], ["B", 0.3506, 0.975, 0.6955], ["O", 0.4584, 0.6396, 0.9235], ["B", 0.487, 0.3044, 0.8956], ["N", 0.0078, 0.5506, 0.6266], ["O", 0.4528, 0.5497, 0.7408], ["B", 0.1472, 0.1563, 0.9552], ["O", 0.2534, 0.1995, 0.7998], ["O", 0.8723, 0.2301, 0.6964], ["N", 0.2805, 0.6566, 0.6306], ["O", 0.7643, 0.7631, 0.9161], ["O", 0.916, 0.7416, 0.8798], ["O", 0.0021, 0.9277, 0.7409], ["Dy", 0.7773, 0.9676, 0.8371], ["B", 0.7682, 0.0889, 0.7027], ["O", 0.4863, 0.5064, 0.9651], ["B", 0.8052, 0.539, 0.7974], ["O", 0.8602, 0.3919, 0.9225], ["O", 0.2216, 0.4056, 0.6874], ["N", 0.4769, 0.0111, 0.6323], ["B", 0.9191, 0.2367, 0.8647], ["B", 0.3665, 0.6927, 0.9327], ["N", 0.3141, 0.7675, 0.9151], ["O", 0.1027, 0.5753, 0.7118], ["N", 0.3953, 0.0833, 0.7179], ["O", 0.6086, 0.4397, 0.8953], ["B", 0.7918, 0.4958, 0.6929], ["B", 0.7094, 0.8392, 0.9329], ["Dy", 0.2132, 0.1887, 0.6647], ["O", 0.0448, 0.3221, 0.7666], ["Dy", 0.1266, 0.1346, 0.881], ["B", 0.7456, 0.2675, 0.841], ["O", 0.893, 0.3451, 0.8526], ["B", 0.8231, 0.0332, 0.9005], ["N", 0.7719, 0.4387, 0.7771], ["B", 0.1631, 0.6848, 0.6306], ["B", 0.3687, 0.4703, 0.6841], ["O", 0.6413, 0.7945, 0.6304], ["B", 0.0627, 0.7933, 0.8802], ["Dy", 0.165, 0.4951, 0.848], ["O", 0.9909, 0.1884, 0.847], ["O", 0.1619, 0.2997, 0.9668], ["Dy", 0.6795, 0.2058, 0.6586], ["N", 0.7107, 0.3898, 0.6285], ["N", 0.1411, 0.8058, 0.9638], ["O", 0.0235, 0.0036, 0.6308], ["O", 0.8419, 0.203, 0.6313], ["N", 0.187, 0.3903, 0.8869], ["N", 0.645, 0.7714, 0.9609], ["N", 0.7186, 0.965, 0.9217], ["B", 0.8563, 0.4868, 0.6397], ["O", 0.6364, 0.7946, 0.8085], ["O", 0.8911, 0.9657, 0.8848], ["Dy", 0.4612, 0.627, 0.7833], ["O", 0.0244, 0.0285, 0.9666], ["O", 0.7567, 0.0515, 0.7326], ["O", 0.3196, 0.1236, 0.6271], ["O", 0.1319, 0.1657, 0.9253], ["O", 0.2329, 0.1965, 0.7289], ["O", 0.7127, 0.7106, 0.7694], ["Dy", 0.6185, 0.5772, 0.6531], ["B", 0.3538, 0.1916, 0.7304], ["N", 0.7024, 0.3649, 0.9618], ["N", 0.8683, 0.4755, 0.6702], ["Dy", 0.074, 0.1158, 0.7659], ["O", 0.3009, 0.0122, 0.67], ["O", 0.4728, 0.424, 0.8079], ["N", 0.0543, 0.7879, 0.7057], ["O", 0.1548, 0.9339, 0.8907], ["O", 0.1488, 0.3142, 0.6305], ["O", 0.8298, 0.6808, 0.6274], ["Dy", 0.6746, 0.5483, 0.9372], ["B", 0.0116, 0.6726, 0.9622], ["O", 0.3644, 0.8543, 0.695], ["Dy", 0.345, 0.6636, 0.7234], ["B", 0.3284, 0.4244, 0.8778], ["B", 0.7501, 0.8189, 0.7887], ["O", 0.7145, 0.7591, 0.8635], ["O", 0.7527, 0.4086, 0.7169], ["Dy", 0.5529, 0.2529, 0.7945], ["Dy", 0.6284, 0.5371, 0.8492], ["B", 0.848, 0.4227, 0.9505], ["N", 0.601, 0.1182, 0.7562], ["B", 0.4889, 0.644, 0.9547], ["N", 0.1273, 0.6995, 0.8721], ["N", 0.9923, 0.5242, 0.9639], ["O", 0.036, 0.992, 0.6898], ["O", 0.7486, 0.5997, 0.6931], ["O", 0.8178, 0.623, 0.8179]]}, "structure_after_r2scan": {"lattice_angstrom": [[9.228, 5.328, 0.0], [-9.228, 5.328, 0.0], [0.0, 0.0, 46.245]], "sites_fractional": [["Si", 0.0, 0.506, 0.5898], ["Si", 0.1674, 0.8352, 0.5902], ["Si", 0.0038, 0.002, 0.5951], ["Si", 0.1646, 0.3303, 0.5946], ["Si", 0.3239, 0.6607, 0.5934], ["Si", 0.3332, 0.161, 0.5915], ["Si", 0.4895, 0.4911, 0.5908], ["Si", 0.6622, 0.8247, 0.5947], ["Si", 0.4981, 0.0016, 0.5941], ["Si", 0.6723, 0.3425, 0.5926], ["Si", 0.8312, 0.6684, 0.5914], ["Si", 0.8349, 0.1721, 0.5952], ["C", 0.1666, 0.6689, 0.5768], ["C", 0.3342, 0.9985, 0.5775], ["C", 0.1676, 0.1668, 0.5798], ["C", 0.3266, 0.4977, 0.5789], ["C", 0.4979, 0.8316, 0.5812], ["C", 0.4993, 0.3291, 0.5787], ["C", 0.662, 0.6623, 0.5788], ["C", 0.8324, 0.9996, 0.5827], ["C", 0.6672, 0.1683, 0.5806], ["C", 0.8343, 0.5047, 0.5771], ["C", 0.9993, 0.8355, 0.5791], ["C", 0.0001, 0.3348, 0.58], ["Si", 0.167, 0.6671, 0.5371], ["Si", 0.3339, 0.9997, 0.5375], ["Si", 0.1667, 0.1668, 0.5386], ["Si", 0.3314, 0.4996, 0.5383], ["Si", 0.4995, 0.8328, 0.5392], ["Si", 0.5, 0.332, 0.538], ["Si", 0.6657, 0.666, 0.5382], ["Si", 0.833, 0.9999, 0.5397], ["Si", 0.6667, 0.1666, 0.539], ["Si", 0.8333, 0.5008, 0.5373], ["Si", 0.9999, 0.8339, 0.5381], ["Si", 0.0001, 0.3332, 0.5386], ["C", 0.1667, 0.5, 0.5246], ["C", 0.3333, 0.8333, 0.5246], ["C", 0.1667, 1.0, 0.5246], ["C", 0.3333, 0.3333, 0.5246], ["C", 0.5, 0.6667, 0.5246], ["C", 0.5, 0.1667, 0.5246], ["C", 0.6667, 0.5, 0.5246], ["C", 0.8333, 0.8333, 0.5246], ["C", 0.6667, 1.0, 0.5246], ["C", 0.8333, 0.3333, 0.5246], ["C", 0.0, 0.6667, 0.5246], ["C", 0.0, 0.1667, 0.5246], ["Si", 0.1667, 0.5, 0.4837], ["Si", 0.3333, 0.8333, 0.4837], ["Si", 0.1667, 1.0, 0.4837], ["Si", 0.3333, 0.3333, 0.4837], ["Si", 0.5, 0.6667, 0.4837], ["Si", 0.5, 0.1667, 0.4837], ["Si", 0.6667, 0.5, 0.4837], ["Si", 0.8333, 0.8333, 0.4837], ["Si", 0.6667, 1.0, 0.4837], ["Si", 0.8333, 0.3333, 0.4837], ["Si", 0.0, 0.6667, 0.4837], ["Si", 0.0, 0.1667, 0.4837], ["C", 0.1667, 0.6667, 0.4701], ["C", 0.3333, 0.0, 0.4701], ["C", 0.1667, 0.1667, 0.4701], ["C", 0.3333, 0.5, 0.4701], ["C", 0.5, 0.8333, 0.4701], ["C", 0.5, 0.3333, 0.4701], ["C", 0.6667, 0.6667, 0.4701], ["C", 0.8333, 0.0, 0.4701], ["C", 0.6667, 0.1667, 0.4701], ["C", 0.8333, 0.5, 0.4701], ["C", 0.0, 0.8333, 0.4701], ["C", 0.0, 0.3333, 0.4701], ["Si", 0.1667, 0.6667, 0.4292], ["Si", 0.3333, 0.0, 0.4292], ["Si", 0.1667, 0.1667, 0.4292], ["Si", 0.3333, 0.5, 0.4292], ["Si", 0.5, 0.8333, 0.4292], ["Si", 0.5, 0.3333, 0.4292], ["Si", 0.6667, 0.6667, 0.4292], ["Si", 0.8333, 0.0, 0.4292], ["Si", 0.6667, 0.1667, 0.4292], ["Si", 0.8333, 0.5, 0.4292], ["Si", 0.0, 0.8333, 0.4292], ["Si", 0.0, 0.3333, 0.4292], ["C", 1.0, 0.5, 0.4158], ["C", 0.1667, 0.8333, 0.4158], ["C", 0.0, 0.0, 0.4158], ["C", 0.1667, 0.3333, 0.4158], ["C", 0.3333, 0.6667, 0.4158], ["C", 0.3333, 0.1667, 0.4158], ["C", 0.5, 0.5, 0.4158], ["C", 0.6667, 0.8333, 0.4158], ["C", 0.5, 1.0, 0.4158], ["C", 0.6667, 0.3333, 0.4158], ["C", 0.8333, 0.6667, 0.4158], ["C", 0.8333, 0.1667, 0.4158], ["Si", 1.0, 0.5, 0.3748], ["Si", 0.1667, 0.8333, 0.3748], ["Si", 0.0, 0.0, 0.3748], ["Si", 0.1667, 0.3333, 0.3748], ["Si", 0.3333, 0.6667, 0.3748], ["Si", 0.3333, 0.1667, 0.3748], ["Si", 0.5, 0.5, 0.3748], ["Si", 0.6667, 0.8333, 0.3748], ["Si", 0.5, 1.0, 0.3748], ["Si", 0.6667, 0.3333, 0.3748], ["Si", 0.8333, 0.6667, 0.3748], ["Si", 0.8333, 0.1667, 0.3748], ["C", 0.1667, 0.6667, 0.3612], ["C", 0.3333, 0.0, 0.3612], ["C", 0.1667, 0.1667, 0.3612], ["C", 0.3333, 0.5, 0.3612], ["C", 0.5, 0.8333, 0.3612], ["C", 0.5, 0.3333, 0.3612], ["C", 0.6667, 0.6667, 0.3612], ["C", 0.8333, 0.0, 0.3612], ["C", 0.6667, 0.1667, 0.3612], ["C", 0.8333, 0.5, 0.3612], ["C", 0.0, 0.8333, 0.3612], ["C", 0.0, 0.3333, 0.3612], ["H", 0.1667, 0.6667, 0.338], ["H", 0.3333, 0.0, 0.338], ["H", 0.1667, 0.1667, 0.338], ["H", 0.3333, 0.5, 0.338], ["H", 0.5, 0.8333, 0.338], ["H", 0.5, 0.3333, 0.338], ["H", 0.6667, 0.6667, 0.338], ["H", 0.8333, 0.0, 0.338], ["H", 0.6667, 0.1667, 0.338], ["H", 0.8333, 0.5, 0.338], ["H", 0.0, 0.8333, 0.338], ["H", 0.0, 0.3333, 0.338], ["Si", 0.0021, 0.5023, 0.0016], ["Si", 0.1659, 0.8323, 0.0003], ["Si", 0.0025, 0.0025, 0.0013], ["Si", 0.1672, 0.3298, 0.0021], ["Si", 0.3339, 0.6678, 0.9993], ["Si", 0.3264, 0.1639, 0.9999], ["Si", 0.4961, 0.4968, 0.0013], ["Si", 0.6658, 0.8265, 0.9971], ["Si", 0.5005, 0.0034, 0.9974], ["Si", 0.6734, 0.3382, 0.9986], ["Si", 0.8394, 0.6683, 0.0022], ["Si", 0.8366, 0.1697, 0.9978], ["C", 0.1694, 0.6675, 0.0141], ["C", 0.3336, 0.0004, 0.0124], ["C", 0.1672, 0.1665, 0.016], ["C", 0.3325, 0.5001, 0.0141], ["C", 0.5026, 0.8359, 0.0117], ["C", 0.4994, 0.3305, 0.0117], ["C", 0.6675, 0.6635, 0.0133], ["C", 0.8309, 0.9981, 0.0115], ["C", 0.6684, 0.1678, 0.012], ["C", 0.8351, 0.5009, 0.0152], ["C", 0.0014, 0.8359, 0.0147], ["C", 0.0013, 0.3339, 0.0133], ["Si", 0.1676, 0.6667, 0.0546], ["Si", 0.3333, 0.9998, 0.0539], ["Si", 0.167, 0.1665, 0.0555], ["Si", 0.3329, 0.5001, 0.0547], ["Si", 0.501, 0.8345, 0.0534], ["Si", 0.4999, 0.3324, 0.0539], ["Si", 0.667, 0.6663, 0.0544], ["Si", 0.8316, 0.9992, 0.0535], ["Si", 0.6669, 0.1665, 0.0535], ["Si", 0.8332, 0.4997, 0.0551], ["Si", 0.0003, 0.8339, 0.0549], ["Si", 0.9998, 0.3334, 0.0544], ["C", 0.1667, 0.5, 0.0679], ["C", 0.3333, 0.8333, 0.0679], ["C", 0.1667, 1.0, 0.0679], ["C", 0.3333, 0.3333, 0.0679], ["C", 0.5, 0.6667, 0.0679], ["C", 0.5, 0.1667, 0.0679], ["C", 0.6667, 0.5, 0.0679], ["C", 0.8333, 0.8333, 0.0679], ["C", 0.6667, 1.0, 0.0679], ["C", 0.8333, 0.3333, 0.0679], ["C", 0.0, 0.6667, 0.0679], ["C", 0.0, 0.1667, 0.0679], ["Si", 0.1667, 0.5, 0.1089], ["Si", 0.3333, 0.8333, 0.1089], ["Si", 0.1667, 1.0, 0.1089], ["Si", 0.3333, 0.3333, 0.1089], ["Si", 0.5, 0.6667, 0.1089], ["Si", 0.5, 0.1667, 0.1089], ["Si", 0.6667, 0.5, 0.1089], ["Si", 0.8333, 0.8333, 0.1089], ["Si", 0.6667, 1.0, 0.1089], ["Si", 0.8333, 0.3333, 0.1089], ["Si", 0.0, 0.6667, 0.1089], ["Si", 0.0, 0.1667, 0.1089], ["C", 0.1667, 0.6667, 0.1225], ["C", 0.3333, 0.0, 0.1225], ["C", 0.1667, 0.1667, 0.1225], ["C", 0.3333, 0.5, 0.1225], ["C", 0.5, 0.8333, 0.1225], ["C", 0.5, 0.3333, 0.1225], ["C", 0.6667, 0.6667, 0.1225], ["C", 0.8333, 0.0, 0.1225], ["C", 0.6667, 0.1667, 0.1225], ["C", 0.8333, 0.5, 0.1225], ["C", 0.0, 0.8333, 0.1225], ["C", 0.0, 0.3333, 0.1225], ["Si", 0.1667, 0.6667, 0.1633], ["Si", 0.3333, 0.0, 0.1633], ["Si", 0.1667, 0.1667, 0.1633], ["Si", 0.3333, 0.5, 0.1633], ["Si", 0.5, 0.8333, 0.1633], ["Si", 0.5, 0.3333, 0.1633], ["Si", 0.6667, 0.6667, 0.1633], ["Si", 0.8333, 0.0, 0.1633], ["Si", 0.6667, 0.1667, 0.1633], ["Si", 0.8333, 0.5, 0.1633], ["Si", 0.0, 0.8333, 0.1633], ["Si", 0.0, 0.3333, 0.1633], ["C", 1.0, 0.5, 0.1768], ["C", 0.1667, 0.8333, 0.1768], ["C", 0.0, 0.0, 0.1768], ["C", 0.1667, 0.3333, 0.1768], ["C", 0.3333, 0.6667, 0.1768], ["C", 0.3333, 0.1667, 0.1768], ["C", 0.5, 0.5, 0.1768], ["C", 0.6667, 0.8333, 0.1768], ["C", 0.5, 1.0, 0.1768], ["C", 0.6667, 0.3333, 0.1768], ["C", 0.8333, 0.6667, 0.1768], ["C", 0.8333, 0.1667, 0.1768], ["Si", 1.0, 0.5, 0.2178], ["Si", 0.1667, 0.8333, 0.2178], ["Si", 0.0, 0.0, 0.2178], ["Si", 0.1667, 0.3333, 0.2178], ["Si", 0.3333, 0.6667, 0.2178], ["Si", 0.3333, 0.1667, 0.2178], ["Si", 0.5, 0.5, 0.2178], ["Si", 0.6667, 0.8333, 0.2178], ["Si", 0.5, 1.0, 0.2178], ["Si", 0.6667, 0.3333, 0.2178], ["Si", 0.8333, 0.6667, 0.2178], ["Si", 0.8333, 0.1667, 0.2178], ["C", 0.1667, 0.6667, 0.2314], ["C", 0.3333, 0.0, 0.2314], ["C", 0.1667, 0.1667, 0.2314], ["C", 0.3333, 0.5, 0.2314], ["C", 0.5, 0.8333, 0.2314], ["C", 0.5, 0.3333, 0.2314], ["C", 0.6667, 0.6667, 0.2314], ["C", 0.8333, 0.0, 0.2314], ["C", 0.6667, 0.1667, 0.2314], ["C", 0.8333, 0.5, 0.2314], ["C", 0.0, 0.8333, 0.2314], ["C", 0.0, 0.3333, 0.2314], ["H", 0.1667, 0.6667, 0.2546], ["H", 0.3333, 0.0, 0.2546], ["H", 0.1667, 0.1667, 0.2546], ["H", 0.3333, 0.5, 0.2546], ["H", 0.5, 0.8333, 0.2546], ["H", 0.5, 0.3333, 0.2546], ["H", 0.6667, 0.6667, 0.2546], ["H", 0.8333, 0.0, 0.2546], ["H", 0.6667, 0.1667, 0.2546], ["H", 0.8333, 0.5, 0.2546], ["H", 0.0, 0.8333, 0.2546], ["H", 0.0, 0.3333, 0.2546], ["B", 0.3338, 0.9925, 0.6392], ["O", 0.3689, 0.2975, 0.8817], ["B", 0.3413, 0.343, 0.8034], ["O", 0.2366, 0.5601, 0.7637], ["B", 0.0454, 0.908, 0.7134], ["N", 0.2575, 0.4185, 0.8018], ["O", 0.4088, 0.5165, 0.8568], ["B", 0.1762, 0.4253, 0.7762], ["O", 0.493, 0.0186, 0.9617], ["O", 0.5177, 0.8369, 0.7518], ["O", 0.8922, 0.9486, 0.7959], ["O", 0.4547, 0.612, 0.6815], ["Dy", 0.6782, 0.1551, 0.9294], ["B", 0.0957, 0.6826, 0.7042], ["Dy", 0.8446, 0.2929, 0.7469], ["Dy", 0.2942, 0.9743, 0.9334], ["B", 0.8201, 0.7958, 0.886], ["O", 0.479, 0.1773, 0.9077], ["B", 0.2284, 0.727, 0.8923], ["O", 0.7013, 0.1208, 0.8339], ["O", 0.436, 0.3772, 0.6792], ["O", 0.6608, 0.3205, 0.8401], ["Dy", 0.6652, 0.5241, 0.7414], ["N", 0.1868, 0.8332, 0.6289], ["O", 0.8509, 0.1938, 0.9627], ["Dy", 0.4858, 0.8153, 0.6558], ["O", 0.6708, 0.9926, 0.6823], ["Dy", 0.0534, 0.3414, 0.9288], ["O", 0.2879, 0.1517, 0.9642], ["N", 0.5012, 0.2737, 0.7486], ["O", 0.874, 0.6706, 0.9656], ["Dy", 0.0013, 0.822, 0.6565], ["B", 0.6098, 0.979, 0.748], ["Dy", 0.0535, 0.4015, 0.6621], ["B", 0.5136, 0.1463, 0.741], ["O", 0.46, 0.4629, 0.6247], ["N", 0.3563, 0.6571, 0.9629], ["N", 0.8762, 0.1773, 0.8932], ["B", 0.3609, 0.976, 0.6954], ["O", 0.4595, 0.6379, 0.9233], ["B", 0.4891, 0.2977, 0.8957], ["N", 0.0065, 0.5474, 0.6271], ["O", 0.4749, 0.5523, 0.7402], ["B", 0.1492, 0.1555, 0.9555], ["O", 0.2905, 0.1976, 0.7992], ["O", 0.8634, 0.2197, 0.6974], ["N", 0.278, 0.6509, 0.6303], ["O", 0.7598, 0.7573, 0.9158], ["O", 0.9153, 0.7343, 0.8809], ["O", 0.0214, 0.9267, 0.7409], ["Dy", 0.784, 0.9644, 0.8378], ["B", 0.7642, 0.0756, 0.7029], ["O", 0.4866, 0.5045, 0.9651], ["B", 0.8126, 0.5211, 0.8], ["O", 0.8625, 0.3875, 0.9226], ["O", 0.2248, 0.3916, 0.6869], ["N", 0.4786, 0.0061, 0.6319], ["B", 0.9242, 0.234, 0.8652], ["B", 0.3666, 0.6902, 0.9325], ["N", 0.3168, 0.7661, 0.9148], ["O", 0.1315, 0.5836, 0.7021], ["N", 0.4061, 0.0844, 0.7177], ["O", 0.6097, 0.4339, 0.8957], ["B", 0.8071, 0.494, 0.6947], ["B", 0.7055, 0.8346, 0.9323], ["Dy", 0.2153, 0.184, 0.6634], ["O", 0.0494, 0.3059, 0.766], ["Dy", 0.128, 0.1287, 0.8818], ["B", 0.7469, 0.2601, 0.8423], ["O", 0.8954, 0.3405, 0.8531], ["B", 0.8272, 0.0294, 0.9005], ["N", 0.7753, 0.4185, 0.7802], ["B", 0.1626, 0.6815, 0.6308], ["B", 0.372, 0.4585, 0.6835], ["O", 0.6431, 0.7915, 0.63], ["B", 0.0624, 0.7862, 0.8808], ["Dy", 0.1659, 0.4723, 0.8459], ["O", 0.0024, 0.1934, 0.8471], ["O", 0.1626, 0.2988, 0.9668], ["Dy", 0.6845, 0.1978, 0.6587], ["N", 0.7088, 0.3823, 0.6289], ["N", 0.1408, 0.8038, 0.9637], ["O", 0.025, 0.0023, 0.6304], ["O", 0.8429, 0.1983, 0.6309], ["N", 0.1945, 0.3893, 0.8868], ["N", 0.6437, 0.7706, 0.9607], ["N", 0.7171, 0.9609, 0.9206], ["B", 0.8541, 0.4771, 0.6403], ["O", 0.6472, 0.8031, 0.8073], ["O", 0.8935, 0.9596, 0.8847], ["Dy", 0.4743, 0.6274, 0.7824], ["O", 0.0255, 0.028, 0.9666], ["O", 0.7478, 0.0352, 0.7327], ["O", 0.3221, 0.1209, 0.6269], ["O", 0.1349, 0.1649, 0.9255], ["O", 0.2488, 0.2004, 0.7309], ["O", 0.7294, 0.7104, 0.771], ["Dy", 0.6234, 0.571, 0.6538], ["B", 0.3706, 0.1964, 0.7303], ["N", 0.7028, 0.362, 0.9616], ["N", 0.8647, 0.461, 0.6706], ["Dy", 0.0946, 0.1114, 0.7672], ["O", 0.3085, 0.0111, 0.6701], ["O", 0.494, 0.4312, 0.8067], ["N", 0.0627, 0.7839, 0.7044], ["O", 0.1542, 0.9282, 0.8912], ["O", 0.1506, 0.3117, 0.6301], ["O", 0.8289, 0.6787, 0.6273], ["Dy", 0.6721, 0.544, 0.9376], ["B", 0.0117, 0.671, 0.9618], ["O", 0.379, 0.8578, 0.6954], ["Dy", 0.358, 0.658, 0.7224], ["B", 0.333, 0.4169, 0.8774], ["B", 0.7651, 0.8203, 0.7897], ["O", 0.7174, 0.753, 0.8629], ["O", 0.8002, 0.4324, 0.7212], ["Dy", 0.5472, 0.2402, 0.7956], ["Dy", 0.6363, 0.5299, 0.8496], ["B", 0.8485, 0.4196, 0.9505], ["N", 0.5978, 0.1028, 0.7579], ["B", 0.4877, 0.6417, 0.9546], ["N", 0.1284, 0.6967, 0.8719], ["N", 0.9919, 0.523, 0.9638], ["O", 0.0462, 0.9912, 0.6899], ["O", 0.7508, 0.5879, 0.6943], ["O", 0.829, 0.6107, 0.8198]]}, "definitions": "The barrier for holes is the channel's valence edge less the insulator's, and that for electrons is the insulator's conduction edge less the channel's. By our own rule, the glass's valence edge passes over one filled level for every 20 anions, which in oxides usually puts it 0.2 to 0.7 eV under the highest, and with nitrogen can put it further. Its conduction edge passes over up to as many empty levels that are spread over fewer than ten atoms.", "run_times": ["r²SCAN and HSE06 on the channel's crystal in our DFT code (8 atoms): 8 s on 16 vCPUs (Intel Xeon).", "melt, quench and vibrations of the glass with PET-MAD, 6 runs (120 atoms): 1,393 to 1,706 s each on 4 vCPUs (Intel Xeon).", "r²SCAN relaxation of the glass in our DFT code, 6 runs (120 atoms): 277 to 941 s each on 16 vCPUs (Intel Xeon).", "levels of the glass in our DFT code, once with HSE06 and twice with dielectric-dependent PBE0, 6 runs (120 atoms): 308 to 363 s each on 16 vCPUs (Intel Xeon).", "melt and quench of the insulator on the channel with PET-MAD, 10 runs (294 atoms): 1,207 to 2,501 s each on 16 vCPUs (AMD EPYC).", "r²SCAN relaxation of the stack in our DFT code, 10 runs (390 atoms): 227 to 602 s each on 16 vCPUs (Intel Xeon)."]}